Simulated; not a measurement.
{"formula": "MnPtO4", "space_group": "I4_1md", "property": "lattice thermal conductivity", "of": {"temperature_K": 300}, "method": {"name": "harmonic phonons by finite displacements in r²SCAN+U", "program": "Our DFT code for the forces and phonopy 4.13 for the interpolation, with our own scripts for the force constants and sums", "known_error": "In our tests of r²SCAN, 11 of 136 crystals with a measured structure had an imaginary mode, and in 7 crystals whose lowest mode was at 20i to 73i cm⁻¹, VASP's lay within 9 cm⁻¹ of it."}, "notes": ["Its magnetic state has less symmetry than its space group, as has any distortion that comes with it, which can split modes, and where it makes two kinds of one named point, the softer is listed.", "The values leave out spin–orbit coupling.", "The remaining notes are on the crystal's structure and ground state.", "In our tests on oxides, the gap in r²SCAN with a U missed measured ones by 0.5 eV on average, and was about as often too wide as too narrow.", "r²SCAN+U can choose the wrong magnetic order, or give one to a crystal that really has none."], "caution": "Some of these results are doubtful; see the notes after them.", "structure": {"cell": {"a": 6.326, "c": 6.041}, "sites": [["Mn", "4a", 0, 0, 0], ["Pt", "4a", 0, 0, 0.4972], ["O", "8b", 0, 0.1896, 0.7584], ["O", "8b", 0, 0.1958, 0.2369]], "relaxed_in": "r²SCAN+U (U = 1.7 eV on Mn)", "starting_structure": "a calculated one from the Alexandria database"}, "values": {"conductivity_W_per_m_K": null}, "ground_state": {"method": "r²SCAN+U", "program": "our DFT code", "energy_above_hull_meV_per_atom": 20, "magnetic_order": "antiferromagnetic"}, "notes_on_the_results": {"notes": ["No conductivity was calculated, since the Boltzmann equation needs every phonon to be real.", "With so small a gap the electrons are smeared by 0.15 eV, as a metal's are, which can put some of them across it.", "There are imaginary modes at 1 of the 6 wavevectors that were calculated. The lowest calculated mode is 104i cm⁻¹ at Γ. It has 100% of its kinetic energy on O, and moves the atoms mostly perpendicular to c. O moves furthest. So the crystal would distort at 0 K, unless zero-point motion prevents it. Heat can make such a structure stable, which harmonic phonons can't show."]}, "run_times": {"this_property": ["Our DFT code, r²SCAN+U single point, 183 runs (spin-polarised): from 29 s (24 atoms, 256 k-points) to 4.1 min (48 atoms, 128 k-points) on 16 vCPUs, summing to 4.3 h.", "phonopy, phonon spectrum and thermal properties from given force constants (12 atoms): 2 s on 4 vCPUs (AMD EPYC).", "phonopy, phonon density of states from given force constants (12 atoms): 2 s on 4 vCPUs (AMD EPYC).", "Together these used 69 vCPU-hours."]}}